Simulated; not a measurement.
{"formula": "C32H32CuN2O10", "space_group": "P-1", "property": "relaxed structure and formation energy", "method": {"name": "r²SCAN+rVV10", "program": "dft", "known_error": "On molecular and organic crystals with hydrogen in our tests, none with a Hubbard U, it put 14 formation energies 0.1 eV per atom below their measured enthalpies, and made volumes 5% too small, on average. Its competing phases and elements may have used one too. Put on one zero, their energies agreed within 0.13 meV per atom in nine of ten, but about one magnetic run in fifty ended in another state."}, "notes": ["The hull is built from a list of measured and predicted phases of these elements, in the same method. Most of those were relaxed by a learned potential and then loosely by DFT, which in a few left the potential's cell as it was.", "In our tests the cohesive energies of 22 transition metals missed by 0.4 eV per atom on average, and a compound carries its elements' errors in proportion.", "The formation energy leaves out zero-point energy, which matters with so much hydrogen.", "An organic compound can lie far above the hull and still keep, since its bonds change only over high barriers.", "The groups are judged by their atoms' distances, and leave out bonds to metals.", "A label such as H1 counts that element's sites, in the structure's order.", "The formation energy is relative to N₂ molecules, H₂ molecules, fcc Cu, graphite and O₂ molecules.", "Our list of phases has no other structure of this formula, so none was compared.", "r²SCAN binds monovalent Cu in oxides too weakly against divalent Cu and the metal, by about 0.1 eV for each Cu atom in our test against measurement. So it makes Cu₂O unstable against CuO and Cu, though the real one is stable.", "Without a U, the gap in r²SCAN+rVV10 of a compound with moments on an open d shell can be several times too narrow.", "r²SCAN+rVV10 can choose the wrong magnetic order, or give one to a crystal that really has none."], "caution": "Some of these results are doubtful; see the notes after them.", "values": {"formation_energy_eV_per_atom": -0.317, "energy_above_hull_meV_per_atom": 163, "cohesive_energy_eV_per_atom": 5.04, "band_gap_eV": 1.52, "gap_is_direct": true, "least_direct_gap_eV": 1.52, "density_g_per_cm3": 1.57, "volume_Å3_per_atom": 9.19, "magnetic_order": "ferromagnetic", "kind_of_order_is_decided_in_this_method": false, "net_moment_μB_per_formula_unit": 1.0, "covalent_groups_of_non_metals_per_formula_unit": {"C12H10N2": 1, "C10H9O4": 2, "H2O": 2}, "dimensions_of_bonding": 1, "is_polar": false, "nearest_neighbours_Å": {"H–O": 0.98, "H–C": 1.08, "C–O": 1.23, "C–C": 1.34, "N–C": 1.34, "Cu–O": 1.96}, "neighbours": {"N": "2 C at 1.34 and 1.35 Å (118° apart) and 1 Cu at 1.99 Å", "H1, H2, H3, H4, H5, H6, H7, H8, H9, H10, H13, H14 and H16": "1 C at 1.08 to 1.10 Å", "H11 and H15": "1 O at 0.99 to 1.03 Å, facing 1 O at 1.52 to 1.64 Å (O–H···O 168 to 176°)", "H12": "1 O at 0.98 Å, facing 1 O at 1.79 Å (O–H···O 173°)", "Cu": "4 O (2 at 1.96 and 2 at 2.62 Å) and 2 N at 1.99 Å [CuO₂N₂ square]", "C1 and C9": "2 H at 1.09 to 1.10 Å (106 to 107° apart) and 2 C at 1.51 to 1.53 Å (C–C–C 113 to 114°)", "C2, C5 and C14": "3 C at 1.39 to 1.51 Å", "C3 and C6": "2 O at 1.23 to 1.31 Å (122 to 123° apart) and 1 C at 1.48 to 1.51 Å", "C4 and C13": "1 H at 1.08 Å, 1 N at 1.34 to 1.35 Å and 1 C at 1.38 Å (N–C–C 122 to 123°)", "C7, C8, C10, C11, C12, C15 and C16": "1 H at 1.08 to 1.09 Å and 2 C at 1.34 to 1.45 Å (C–C–C 120 to 125°)", "O1": "1 C at 1.23 Å", "O2": "1 C at 1.28 Å and 1 Cu at 1.96 Å (C–O–Cu 106°)", "O3": "1 C at 1.25 Å and 1 Cu at 2.62 Å (C–O–Cu 76°)", "O4": "1 H at 1.03 Å and 1 C at 1.31 Å", "O5": "2 H at 0.98 and 0.99 Å (108° apart)"}, "shortest_distances_of_other_pairs_Å": {"Cu–C": 2.62}, "lowest_mixture_of_other_formulas": [{"formula": "C", "share_of_atoms": 0.396}, {"formula": "H2O", "space_group": "R-3", "share_of_atoms": 0.312, "formation_energy_eV_per_atom": -1.067, "structure_is_from": "the Materials Project"}, {"formula": "NH3·H2O", "space_group": "Pbca", "share_of_atoms": 0.182, "formation_energy_eV_per_atom": -0.675}, {"formula": "CH4", "space_group": "I-43m", "share_of_atoms": 0.097, "formation_energy_eV_per_atom": -0.258, "structure_is_from": "the Materials Project"}, {"formula": "Cu", "share_of_atoms": 0.013}], "energy_above_that_mixture_meV_per_atom": 163}, "structure": {"cell": {"a": 5.739, "b": 10.925, "c": 11.958, "alpha": 78.21, "beta": 77.85, "gamma": 78.41}, "sites": [["N", "2i", 0.1535, 0.1519, 0.9855], ["H", "2i", 0.0639, 0.0538, 0.3522], ["H", "2i", 0.0847, 0.7398, 0.118], ["H", "2i", 0.0589, 0.4612, 0.8747], ["H", "2i", 0.174, 0.0318, 0.592], ["H", "2i", 0.2093, 0.845, 0.4652], ["H", "2i", 0.2553, 0.2283, 0.5375], ["H", "2i", 0.3238, 0.4574, 0.2552], ["H", "2i", 0.3557, 0.8596, 0.3197], ["H", "2i", 0.3754, 0.4266, 0.5514], ["H", "2i", 0.3336, 0.5724, 0.9146], ["H", "2i", 0.3845, 0.7033, 0.635], ["H", "2i", 0.3321, 0.2322, 0.3229], ["H", "2i", 0.4079, 0.0595, 0.0875], ["H", "2i", 0.4466, 0.658, 0.2686], ["H", "2i", 0.4194, 0.8604, 0.7062], ["H", "2i", 0.4185, 0.7534, 0.917], ["Cu", "1a", 0, 0, 0], ["C", "2i", 0.0032, 0.0316, 0.6532], ["C", "2i", 0.0335, 0.4978, 0.6496], ["C", "2i", 0.0566, 0.0125, 0.7747], ["C", "2i", 0.0597, 0.2626, 0.9266], ["C", "2i", 0.1055, 0.7294, 0.3665], ["C", "2i", 0.1039, 0.6173, 0.661], ["C", "2i", 0.1269, 0.2959, 0.5842], ["C", "2i", 0.143, 0.3739, 0.9219], ["C", "2i", 0.1817, 0.8503, 0.3762], ["C", "2i", 0.1984, 0.5269, 0.3005], ["C", "2i", 0.1961, 0.408, 0.5918], ["C", "2i", 0.2664, 0.6391, 0.3083], ["C", "2i", 0.3374, 0.1499, 0.0399], ["C", "2i", 0.3336, 0.3735, 0.9781], ["C", "2i", 0.417, 0.492, 0.9712], ["C", "2i", 0.4323, 0.2569, 0.0377], ["O", "2i", 0.0359, 0.2993, 0.2917], ["O", "2i", 0.1044, 0.9358, 0.1499], ["O", "2i", 0.2482, 0.9453, 0.8005], ["O", "2i", 0.3323, 0.6247, 0.6189], ["O", "2i", 0.485, 0.1949, 0.3495]], "relaxed_in": "r²SCAN+rVV10", "before_relaxation": {"source": "a measured one from the Crystallography Open Database", "space_group": "P-1", "cell": {"a": 5.86, "b": 11.139, "c": 12.263, "alpha": 77.98, "beta": 77.02, "gamma": 80.27}, "sites": [["N", "2i", 0.1555, 0.1533, 0.985], ["H", "2i", 0.032, 0.045, 0.344], ["H", "2i", 0.048, 0.7418, 0.1125], ["H", "2i", 0.086, 0.446, 0.8816], ["H", "2i", 0.17, 0.034, 0.609], ["H", "2i", 0.179, 0.85, 0.448], ["H", "2i", 0.246, 0.243, 0.55], ["H", "2i", 0.3, 0.481, 0.2659], ["H", "2i", 0.306, 0.869, 0.323], ["H", "2i", 0.344, 0.429, 0.562], ["H", "2i", 0.357, 0.558, 0.9237], ["H", "2i", 0.359, 0.687, 0.64], ["H", "2i", 0.367, 0.222, 0.322], ["H", "2i", 0.39, 0.079, 0.0776], ["H", "2i", 0.397, 0.671, 0.2773], ["H", "2i", 0.442, 0.851, 0.7], ["H", "2i", 0.451, 0.747, 0.9252], ["Cu", "1a", 0, 0, 0], ["C", "2i", 0.0216, 0.0308, 0.6598], ["C", "2i", 0.0349, 0.4942, 0.6491], ["C", "2i", 0.0688, 0.0129, 0.7789], ["C", "2i", 0.0721, 0.2616, 0.9264], ["C", "2i", 0.0898, 0.7354, 0.3631], ["C", "2i", 0.0991, 0.6137, 0.6602], ["C", "2i", 0.1354, 0.2962, 0.5893], ["C", "2i", 0.1553, 0.3714, 0.9219], ["C", "2i", 0.1571, 0.8578, 0.3703], ["C", "2i", 0.1911, 0.5361, 0.3038], ["C", "2i", 0.1978, 0.4086, 0.5954], ["C", "2i", 0.2505, 0.6489, 0.3092], ["C", "2i", 0.332, 0.1545, 0.0383], ["C", "2i", 0.3369, 0.3734, 0.9776], ["C", "2i", 0.422, 0.491, 0.9722], ["C", "2i", 0.4258, 0.2604, 0.0358], ["O", "2i", 0.039, 0.3059, 0.2992], ["O", "2i", 0.0895, 0.9396, 0.1475], ["O", "2i", 0.2525, 0.9495, 0.8037], ["O", "2i", 0.3236, 0.6251, 0.6222], ["O", "2i", 0.4898, 0.1951, 0.3438]]}}, "measured": ["Measured at an unlisted temperature: a = 5.860 Å, b = 11.139 Å, c = 12.263 Å, α = 77.98°, β = 77.02° and γ = 80.27° (Liu et al., CrystEngComm, 2012; COD 7206972). The relaxed volume is 6.5% smaller. In the measured cell, the relaxed fractional coordinates put every atom but H within 0.18 Å of its measured place, and every H within 0.32 Å. A measured place of H is often rough, above all where it was found with X-rays, which hardly see H and put it too near the atom that it is bonded to."], "notes_on_the_results": {"notes": ["DFT reaches this structure both by itself and after a learned potential has taken the relaxation's first steps. No distortion of lower symmetry was looked for, except any that an order of spins or orbitals brings, so the crystal may be unstable against one.", "Another state ties with parallel spins, which are shown by convention.", "The lowest orders that were compared lie within 1 meV per magnetic atom of each other, so in this method the crystal would order only below about 10 K, if at all, unless other pairs of spins couple more strongly.", "Its volume ends 6% smaller than in the measured structure from which it began. The calculation leaves out thermal and zero-point expansion.", "The strongest bonds, judged by their lengths, form chains and separate H₂O groups, and the shortest contact between those is H–O at 1.52 Å. Between atoms other than H it is O–O at 2.53 Å.", "The magnetic order is undecided, since the lowest states are too close to rank with confidence.", "The band gap is direct, at the zone-boundary point k = (0.5, 0, 0.5). Both edges of the gap belong to the majority spin. The valence bands are as high at the zone-boundary point k = (0.5, 0.5, 0.5), to within 0.01 eV. Here k is in the reciprocal axes of the conventional cell."]}, "run_times": {"relaxation_and_ground_state": ["The learned potential PET-MAD, first guess at the structure, which DFT may not use (77 atoms): 69 s on 4 vCPUs (AMD EPYC).", "r²SCAN+rVV10 single point, 14 runs: from 10 s (77 atoms, 12 k-points, light settings) to 36 s (154 atoms, 8 k-points, spin-polarised, light settings) on 16 vCPUs (AMD EPYC), summing to 4.8 min.", "r²SCAN+rVV10 relaxation, 5 runs (spin-polarised): from 71 s (77 atoms, 12 k-points, 17 steps) to 2.4 min (154 atoms, 32 k-points, 2 steps) on 16 vCPUs (AMD EPYC), summing to 9.2 min.", "r²SCAN+rVV10 single point with band energies, 2 runs (77 atoms, 64 k-points, spin-polarised): 79 s (bands at 60 k-points) and 1.7 min (bands at 85 k-points) on 16 vCPUs (AMD EPYC).", "Together these used 4.6 vCPU-hours."]}}